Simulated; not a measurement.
{"formula": "SrCaF4", "space_group": "R-3m", "property": "point defect", "of": {"defect": "Li on Ca's site"}, "method": {"name": "r²SCAN supercell at one k-point, searched from several starting structures in PBEsol, corrected for its size, and set against HSE06's band edges", "program": "VASP 6.6.1, with our DFT code for the band edges and the permittivity, and pydefect 0.10.1 for the correction", "known_error": "Twenty-four acceptors' levels were 0.26 eV from measured ones on average, and mostly too deep; formation energies were 0.5 eV off for Schottky and Frenkel pairs, nearly all in halides, and a like calculation of neutral oxygen vacancies was 0.8 eV off."}, "notes": ["Charges from +3 to −1 were calculated, in a supercell of 66 atoms whose images lie 10.5 Å apart. There, at one mean-value k-point, away from Γ, VASP relaxed 19 defect structures with PBEsol, and then, with r²SCAN, the best at each charge that the defect held. A relaxation stops, often at its first step in the second functional, once it is predicted to gain under 4 meV more in the first or 8 meV in the second, and that gain is counted. One that runs out of steps may have up to 50 meV left. The size correction (after Kumagai and Oba) uses a static permittivity of 6.8 to 7.6 by axis.", "Only the nearest neighbours are listed, so longer bonds may be left out.", "The remaining notes are on the crystal's structure and ground state.", "The gap of a halide in r²SCAN is typically 25 to 35% too narrow, by our tests."], "caution": "Some of these results are doubtful; see the notes after them.", "values": {"stable_charges": null, "transition_levels": null, "formation_energy_with_fermi_level_at_valence_band_top_eV": null, "formation_energy_with_fermi_level_in_mid_gap_eV": null}, "structure": {"cell": {"a": 3.979, "c": 19.408}, "sites": [["Sr", "3a", 0, 0, 0], ["Ca", "3b", 0, 0, 0.5], ["F", "6c", 0, 0, 0.1292], ["F", "6c", 0, 0, 0.3794]], "relaxed_in": "r²SCAN", "starting_structure": "a calculated one from the Alexandria database"}, "ground_state": {"method": "r²SCAN", "program": "our DFT code", "energy_above_hull_meV_per_atom": 15, "magnetic_order": "none"}, "notes_on_the_results": {"notes": ["The band edges are HSE06's, by our DFT code, 9.0 eV apart. Aligned by the mean electrostatic potential, HSE06's valence-band top lies 1.04 eV below r²SCAN's, and its conduction-band bottom 0.37 eV above r²SCAN's, whose gap is 7.62 eV with the supercell's settings. Unless it is said below, a deep level stays put while those edges move, so its depth changes by that edge's shift.", "The defect's levels aren't settled, since at a charge of +3 a run didn't finish or didn't settle.", "The study goes on without counting those runs of the defect, so none of the numbers below is settled. That leaves no calculated state at a charge of +3, though one there may be stable. It may lie far lower, so any formation energy below may be far too high, and any charge beyond those that were calculated is a guess. As the Fermi level rises through the gap, the defect's charge goes from 0 to −1. (0/−1) lies 2.98 eV above the valence-band top and 6.05 eV below the conduction-band bottom: its hole traps itself on a pair of F that were 2.63 Å apart. That comes from the closed shell's own orbital, counted from the band edge, which avoids the self-interaction that spreads such a carrier. This level moves with that edge, so HSE06's shift is no part of its depth. A missing state could only deepen the acceptor level.", "At a charge of −1, it has 4 F at 2.01 to 2.14 Å, where Ca had 8 F at 2.34 to 2.41 Å (of which 4 F are now 2.78 to 3.19 Å away), and lies 0.7 Å off the site. At a charge of 0 the defect has the trapped hole. It is shared by two F, which close from 2.63 to 1.98 Å and hold 60% and 38% of its orbital.", "Formation energy, not settled: −0.57 eV with the Fermi level in mid-gap (0.97 eV at the valence-band top and −5.09 eV at the conduction-band bottom), under the conditions of growth that favour the defect most, with chemical potentials, counted from the elements at 0 K, of −5.25 eV for Li and −10.55 eV for Ca, in equilibrium with F₂ gas at 1000 K and 1 bar, solid CaF₂ from the Materials Project and solid LiF from the Materials Project. Where the energy is below zero, the defect would form until it had moved the Fermi level. These energies put the crystal 15 meV per atom above its competing phases of other formulas, which is within the functional's error, so it is taken as level with them, which narrows the chemical potentials' range or fixes them.", "At a charge of 0 the defect can capture an electron from the conduction-band bottom, which frees 6.05 eV. Its luminescence isn't settled, since its levels aren't, so these numbers are only for information. The atoms then move, by 4.5 amu^½ Å in mass-weighted distance, and give 2.74 eV to phonons, so the emission peaks at 3.31 eV. Of that relaxation, 0.62 eV is the correction for the cell's size, mostly for the ions' polarisation beyond it. The motion and its forces are only those within the cell. By the forces that set off that motion, the phonons' mean energy is 52 meV, and so the Huang–Rhys factor is 53. That makes the band 0.89 eV wide at half its height in the cold, and 1.02 eV at 300 K. The two states' parabolas cross 1.0 eV up, which is the classical barrier to capture without light. Any error in HSE06's gap passes into these energies.", "At a charge of +3 at least one starting structure didn't settle, or rearranged the whole cell, and is left out.", "Another form of this crystal is 1 meV per atom lower, so this one may be unstable to a distortion that this supercell can't hold."]}, "run_times": {"this_property": ["Our DFT code, r²SCAN single point (6 atoms, 108 k-points): 5 s on 4 vCPUs (Intel Xeon).", "Our DFT code, HSE06 single point with band energies (6 atoms, 64 k-points, bands at 1 k-point): 9 s on 16 vCPUs (AMD EPYC).", "Our DFT code, r²SCAN single point with band energies (6 atoms, 256 k-points, bands at 4 k-points): 8 s on 4 vCPUs (Intel Xeon).", "Our DFT code, r²SCAN DFPT Γ-point phonons, permittivity and Born charges with their ground state (6 atoms, 108 k-points, further k-points of its own for the field's response): 30 s on 4 vCPUs (Intel Xeon).", "pydefect, finite-size charge corrections, 31 runs: 2 to 4 s each on 4 vCPUs (AMD EPYC), summing to 80 s.", "Its runs, timed or not, include those on the perfect crystal, and any on an element, but not those behind its hull of competing phases."]}}